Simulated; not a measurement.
{"formula": "CrCo2Ni", "space_group": "P4/mmm", "property": "plasma frequency and Fermi velocity", "method": {"name": "r²SCAN", "program": "The DFT code and BoltzTraP2 26.3.1", "known_error": "In our tests on 28 metals, its plasma frequencies missed the measured ones by 13% in the median and were mostly too high, most of all in the magnets Fe and FeSn, at 1.7 and 2.6 times the measured."}, "notes": ["BoltzTraP2 interpolated the bands from 392 irreducible k-points. The sums over the Fermi surface are at 300 K, without spin–orbit coupling. The plasma frequency is Drude's, unscreened. All electrons are taken to have one mean free path λ, which isn't calculated. Correlations that make electrons heavier are left out.", "These are the figures of the magnetic order that is given, and can change much with that order.", "The remaining notes are on the crystal's structure and ground state.", "r²SCAN puts the magnetic metals Cr, Fe and Co too low in energy beside many of their compounds, so one that has been made can seem unstable, most of all where that element is among its competing phases.", "r²SCAN can give a metal moments that are too large, or that the real one lacks, and can choose the wrong order."], "values": {"plasma_frequency_eV": 4.45, "rms_fermi_velocity_1e5_m_per_s": 3.57, "resistivity_times_mean_free_path_1e-16_ohm_m2": 9.76, "lowest_plasma_frequency_eV": 4.44, "highest_plasma_frequency_eV": 4.47, "resistivity_times_mean_free_path_along_best_axis_1e-16_ohm_m2": 9.26, "resistivity_times_mean_free_path_along_worst_axis_1e-16_ohm_m2": 10.0, "spin_polarisation_of_current_percent": 55}, "structure": {"cell": {"a": 3.497, "c": 3.632}, "sites": [["Cr", "1a", 0, 0, 0], ["Co", "2e", 0, 0.5, 0.5], ["Ni", "1c", 0.5, 0.5, 0]], "relaxed_in": "r²SCAN", "starting_structure": "a calculated one from the Alexandria database"}, "ground_state": {"method": "r²SCAN", "program": "dft", "energy_above_hull_meV_per_atom": 131, "magnetic_order": "ferrimagnetic"}, "notes_on_the_results": {"notes": ["The plasma frequency is 4.44 eV in the ab plane and 4.47 along c, with a root mean square of 4.45.", "The resistivity times λ is 10.0 × 10⁻¹⁶ Ω m² in the ab plane and 9.26 along c, with a harmonic mean of 9.76.", "The mean plasma frequency is 3.91 eV for the majority spin and 2.11 eV for the minority spin, which add in squares. In these sums the two spins have 0.63 and 0.03 states per eV and atom, with root-mean-square velocities of 3.22 and 7.54 × 10⁵ m/s. With one relaxation time, the current's spin polarisation is 55%, in favour of the majority spin."]}, "run_times": {"this_property": ["r²SCAN single point with band energies (4 atoms, 4,608 k-points, bands at 164 k-points, spin-polarised): 57 s on 4 vCPUs (Intel Xeon).", "r²SCAN single point with band energies, 2 runs (4 atoms, 4,608 k-points, spin-polarised): 15 s (bands at 392 k-points) and 15 s (bands at 320 k-points) on 16 vCPUs (Intel Xeon).", "BoltzTraP2, band interpolation and Boltzmann transport, 2 runs (4 atoms, 12 bands): 20 s (392 irreducible k-points) and 21 s (164 irreducible k-points) on 4 vCPUs (AMD EPYC).", "Together these used 15 vCPU-minutes."]}}